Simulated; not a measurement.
{"film": "hydrogenated amorphous silicon nitride (SiN:H) with 20% H", "guest": "Ni", "method": "Plane-wave PAW DFT in our DFT code, at Γ, in fixed periodic cells with one added atom of the guest. Many starts were proposed by a learned potential, and r²SCAN found every structure here, with a cutoff of 330 eV, coarse grids and a held total spin. Energies are single points at those structures, with a free spin and the program's search for lower electronic states, in r²SCAN, r²SCAN+rVV10 and PBEsol at 570 eV, and in HSE06 and DD-PBE0 at 510 eV. (The cutoffs are smooth, and the program's warnings quote their upper ends, 10% higher.) Another method may prefer another site, spin or path than r²SCAN's. DD-PBE0 is PBE0 with 1/ε∞ of exact exchange, here 0.28. A full shell with a wide gap was tested for a magnetic state only in r²SCAN. There is no spin–orbit coupling, and no thermal or zero-point term. A cell's highest filled and lowest empty Kohn–Sham levels are given where they lie at the guest, shifted for its images, which can put them outside the gap.", "cells": "The film is modelled by 5 periodic cells, with no surface, which were chosen from 12 for a low energy and a wide gap. Each was built from chosen groups, with no dangling bond, by Wooten, Winer and Weaire's bond switching on our own rough springs, at a chosen 2.5 g/cm³, so its chemistry is assumed, and a deposited film has more defects. The learned potential PET-MAD-S 1.6 then relaxed each, with or without a brief anneal, and kept whichever of 40 or more local disturbances lowered it, and r²SCAN+rVV10 relaxed it to zero stress. This record uses 4 of them. Once relaxed, the fourth has one twofold N.", "check_against_measurements": "We found no measured energy of solution or charge level to check these against. Ten ions' bonds in silica, two silicate glasses and As₂Se₃ were a mean of 3.7% from those in X-ray absorption, and mostly too long, which missed our mark of 3%. The measured ions have compensating charges nearby, which these lack, and six are in a glass of another composition.", "known_errors": "Cells scatter by a median 0.14 eV, and in 10 trials another seed's first search moved the stablest energy by a mean of 0.15 eV (each about 6% of a typical one), and at worst by 0.65 eV. In cells four times as large, 9 energies at charge +1 moved by a mean of 0.02 eV (about 1%), 16 at +2 by 0.10 eV (2%), and 10 at higher charges by 0.25 eV (5%), and at worst by 0.53 eV. About a tenth of charged sites have a potential that is centred away from the guest, and can be further off. VASP's r²SCAN, at the same structures, differed from 21 energies of solution by a mean of 0.04 eV (1.5%). A search twice as hard found a site over 0.1 eV lower for 16 of 81 charges, and ended that much higher for 3. Real films have rarer and deeper sites, and other defects, than a few small cells do, and their density may differ.", "film_alone": {"atoms_in_a_cell": {"Si": 44, "N": 62, "H": 26}, "density_g_per_cm3": 2.55, "r²SCAN_permittivity_at_Γ_as_a_median_of_three_cells": {"static": 6.71, "optical": 3.53}, "gap_at_Γ_eV": {"r²SCAN": 4.3, "r²SCAN+rVV10": 4.19, "PBEsol": 3.71, "HSE06": 5.17, "DD-PBE0": 6.19}, "flaws_summed_over_these_cells": {"N with 4 bonds": 1, "N with 2 bonds": 1}}, "definitions": "An energy of solution is that of moving one atom from its own crystal (ferromagnetic fcc Ni, relaxed in each semilocal method on a dense mesh), or from the vacuum, to the lowest site found in a cell. Any electrons go to or from the middle of that method's gap. A real contact sets another Fermi level, and each eV higher adds the charge × 1 eV, so a negative energy needn't mean that the metal dissolves. A charge is the whole cell's, and needn't be the guest's oxidation state. Its images are corrected by Kumagai and Oba's scheme. Charges from −1 to +3 were tried. A learned potential relaxed over 100 starts in a cell, in its voids and its bonds, and at each charge r²SCAN relaxed the lowest few and some others. In cell 3 r²SCAN also started from low sites found there for Fe. In cell 4 r²SCAN also started from low sites found there for Pt. The guest replaces no atom, so a slow reaction with the film could end lower. A charge has values only if r²SCAN leaves no loose electron, hole or spin in the film in at least half of the cells, though the film's own bonds may take up or give a pair of electrons. A level under 0 or over the gap lies in a band. Two of the film's atoms count as bonded up to 0.33 Å over their covalent radii's sum, unless both are Si, Ge, B or P and they share two or more N, O or C neighbours. A bond is listed as broken or made only if their distance also changes by over 0.5 Å, and a metal's contacts with metals, Si or Ge aren't listed.", "stablest_charge_at_mid-gap": {"r²SCAN": "0", "r²SCAN+rVV10": "0", "PBEsol": "0", "HSE06": "0", "DD-PBE0": "0"}, "its_mean_energy_of_solution_eV": {"from_its_crystal": {"r²SCAN": 0.79, "r²SCAN+rVV10": 0.75, "PBEsol": 0.94}, "from_the_free_atom": {"r²SCAN": -3.8, "r²SCAN+rVV10": -4.09, "PBEsol": -4.52, "HSE06": -2.86, "DD-PBE0": -2.77}}, "references'_moments_μB": {"the_free_atom": 2.0, "an_atom_of_its_crystal": {"r²SCAN": 0.7, "r²SCAN+rVV10": 0.7, "PBEsol": 0.6}}, "mean_charge_levels_over_the_valence_edge_eV": {"r²SCAN": {"+2/+1": 0.71, "+1/0": 1.35, "0/−1": 2.43}, "r²SCAN+rVV10": {"+2/+1": 0.71, "+1/0": 1.36, "0/−1": 2.42}, "PBEsol": {"+2/+1": 0.22, "+1/0": 1.01, "0/−1": 2.24}, "HSE06": {"+2/+1": 1.35, "+1/0": 2.36, "0/−1": 3.07}, "DD-PBE0": {"+2/+1": 1.93, "+1/0": 2.96, "0/−1": 3.59}}, "methods_agree_on": {"the_stablest_charge": true, "the_sign_from_its_crystal": true, "the_sign_from_the_free_atom": true}, "by_charge": {"−1": {"mean_from_its_crystal_eV": {"r²SCAN": 1.07, "r²SCAN+rVV10": 1.08, "PBEsol": 1.32}, "mean_from_the_free_atom_eV": {"r²SCAN": -3.52, "r²SCAN+rVV10": -3.77, "PBEsol": -4.14, "HSE06": -2.38, "DD-PBE0": -2.27}, "r²SCAN_lowest_sites": {"cell 1": {"from_its_crystal_eV": 1.31, "charge_correction_in_that_eV": 0.24, "film's_bonds_changed": {"broken": {"Si–N": 1}}, "neighbours_Å": "H 1.50, N 1.84, Si 2.18", "guest's_Bader_charge_e": -0.12, "cell's_moment_μB": 1.0, "guest's_Hirshfeld_moment_μB": 0.58, "highest_filled_level": {"over_the_film's_valence_edge_eV": 2.22, "share_on_the_guest": 0.32}, "lowest_empty_level": {"over_the_film's_valence_edge_eV": 3.44, "share_on_the_guest": 0.49}, "atoms_within_3.6_Å_of_the_guest_xyz": "H 1.45 -0.34 -0.15; N -1.37 -0.34 -1.18; Si 1.47 0.30 1.58; Si -0.76 1.84 0.89; Si -1.22 0.85 -2.38; H 0.06 1.60 -2.39; H 1.81 0.95 -2.14; H 0.30 2.75 1.36; H -0.78 -2.48 -1.77; H -0.10 -1.71 2.66; N -1.70 1.50 2.28; Si -2.99 -0.84 -1.02; H 2.58 2.05 0.45; N 0.67 0.60 3.22; N 2.57 1.63 1.38; N 2.59 -1.06 1.92; N -1.73 2.98 0.00; H 1.90 -2.89 -0.27"}, "cell 2": {"from_its_crystal_eV": 1.69, "charge_correction_in_that_eV": 0.18, "film's_bonds_changed": {"broken": {"N–H": 1}, "made": {"Si–H": 1}}, "neighbours_Å": "H 1.49, N 2.10, N 2.10, N 2.14, N 2.30", "guest's_Bader_charge_e": 0.56, "cell's_moment_μB": 1.0, "guest's_Hirshfeld_moment_μB": 0.85, "highest_filled_level": {"over_the_film's_valence_edge_eV": 1.7, "share_on_the_guest": 0.66}, "lowest_empty_level": {"over_the_film's_valence_edge_eV": 4.0, "share_on_the_guest": 0.7}, "atoms_within_3.6_Å_of_the_guest_xyz": "H -0.22 -0.85 1.21; N -0.28 1.71 1.18; N 1.59 1.12 -0.81; N -2.03 0.25 -0.61; Si 1.46 -0.73 1.50; N 0.29 -1.79 -1.43; H -2.27 0.97 0.06; Si 0.97 2.40 0.40; Si 1.01 1.19 -2.51; Si 1.92 -2.13 -0.90; N 1.83 -2.32 0.79; Si -2.81 -1.29 -0.15; N -1.70 -2.59 0.17; Si -2.05 0.79 -2.28; N 2.95 0.35 1.29; N -0.63 1.76 -2.70; Si 3.25 0.45 -0.48; Si -0.04 -1.31 -3.07; Si -0.81 -3.21 -1.13; N 1.06 -1.02 3.17; Si -1.19 2.16 2.50; N -1.64 -0.68 -3.07"}, "cell 3": {"from_its_crystal_eV": 0.77, "charge_correction_in_that_eV": 0.22, "film's_bonds_changed": {"broken": {"Si–N": 2, "N–H": 1}, "made": {"Si–N": 2, "Si–H": 1}}, "neighbours_Å": "H 1.55, N 1.90, N 1.98, N 2.43", "guest's_Bader_charge_e": 0.45, "cell's_moment_μB": 1.0, "guest's_Hirshfeld_moment_μB": 0.77, "highest_filled_level": {"over_the_film's_valence_edge_eV": 1.78, "share_on_the_guest": 0.69}, "lowest_empty_level": {"over_the_film's_valence_edge_eV": 3.21, "share_on_the_guest": 0.64}, "atoms_within_3.6_Å_of_the_guest_xyz": "H 1.51 0.34 0.11; N -1.63 -0.91 -0.31; N -0.94 1.02 1.42; Si 1.65 -1.01 -0.99; N 0.43 -0.81 -2.25; H -0.23 1.29 2.09; Si -1.00 -1.69 -1.63; Si -1.46 2.52 0.71; H 1.70 -2.44 -0.77; Si -2.40 -1.73 0.93; N -0.53 3.05 -0.65; Si -2.34 0.53 2.49; H 0.54 -3.19 1.25; H 0.38 3.43 -0.40; N -2.16 -1.10 2.51; N 1.64 1.61 -2.68; N -0.57 -3.32 -1.22; H 2.80 0.23 2.24; Si 0.69 0.37 -3.51"}, "cell 4": {"from_its_crystal_eV": 0.5, "charge_correction_in_that_eV": 0.27, "film's_bonds_changed": {"broken": {"Si–N": 3}, "made": {"Si–N": 2}}, "neighbours_Å": "H 1.48, N 1.92, Si 2.16, Si 2.28", "guest's_Bader_charge_e": -0.07, "cell's_moment_μB": 1.0, "guest's_Hirshfeld_moment_μB": 0.56, "highest_filled_level": {"over_the_film's_valence_edge_eV": 2.38, "share_on_the_guest": 0.34}, "lowest_empty_level": {"over_the_film's_valence_edge_eV": 3.54, "share_on_the_guest": 0.47}, "atoms_within_3.6_Å_of_the_guest_xyz": "H -0.43 -1.13 -0.86; N 1.02 1.23 1.07; Si 1.52 -1.21 -0.94; Si -0.64 1.61 -1.48; Si 1.04 2.76 0.54; H -2.45 -1.34 1.13; N 2.97 -0.40 -0.42; N -0.34 3.02 -0.44; N 1.62 -0.87 -2.60; Si 1.46 1.00 2.66; N 0.13 0.05 3.19; N -1.98 -1.73 1.93; N 0.46 1.65 -2.88; N 0.40 -2.69 2.10; H -2.00 1.94 -2.08; N 1.67 -2.99 -0.63; H 0.89 -1.39 -3.10"}}}, "0": {"mean_from_its_crystal_eV": {"r²SCAN": 0.79, "r²SCAN+rVV10": 0.75, "PBEsol": 0.94}, "mean_from_the_free_atom_eV": {"r²SCAN": -3.8, "r²SCAN+rVV10": -4.09, "PBEsol": -4.52, "HSE06": -2.86, "DD-PBE0": -2.77}, "r²SCAN_lowest_sites": {"cell 1": {"from_its_crystal_eV": 1.2, "film's_bonds_changed": {"broken": {"Si–N": 1}}, "neighbours_Å": "H 1.45, N 1.78, Si 2.20", "guest's_Bader_charge_e": -0.07, "cell's_moment_μB": 0, "lowest_empty_level": {"over_the_film's_valence_edge_eV": 2.45, "share_on_the_guest": 0.36}, "atoms_within_3.6_Å_of_the_guest_xyz": "H 1.45 0.05 0.00; N -1.40 -0.22 -1.08; Si -0.82 1.85 0.86; Si 1.54 0.31 1.68; Si -1.25 0.92 -2.37; H 0.03 1.67 -2.36; H 0.39 2.61 1.20; H 1.80 1.08 -2.17; N -1.69 1.46 2.26; H -0.12 -1.70 2.70; H -0.79 -2.52 -1.90; Si -3.02 -0.81 -0.98; N 0.67 0.61 3.23; N 2.57 -1.08 1.94; N 2.61 1.63 1.44; H 2.74 1.97 0.50; N -1.76 2.99 -0.02; H 1.93 -2.95 -0.23"}, "cell 2": {"from_its_crystal_eV": 1.17, "film's_bonds_changed": {"broken": {"Si–N": 1}, "made": {"Si–N": 1}}, "neighbours_Å": "H 1.68, N 1.93, N 2.00, Si 2.22", "guest's_Bader_charge_e": 0.07, "cell's_moment_μB": 0, "highest_filled_level": {"over_the_film's_valence_edge_eV": 0.92, "share_on_the_guest": 0.77}, "lowest_empty_level": {"over_the_film's_valence_edge_eV": 3.5, "share_on_the_guest": 0.35}, "atoms_within_3.6_Å_of_the_guest_xyz": "H -0.23 -0.35 1.63; N 1.23 1.46 0.27; N -0.32 -1.85 -0.68; Si 0.15 0.99 -1.98; H -1.48 1.10 1.63; Si 1.31 -2.19 -0.10; Si 0.99 -0.82 2.38; Si 2.69 0.44 0.42; N -2.79 0.38 0.23; Si -0.73 -1.41 -2.33; Si 0.32 2.45 1.42; N 2.65 -1.12 -0.36; N -0.97 1.73 2.25; N -1.40 1.76 -2.10; N 1.16 -2.38 1.61; N 0.24 -0.26 -3.13; Si -2.74 0.80 -1.49; N -2.31 -0.73 -2.16; N 1.55 1.93 -2.13; N 2.39 0.26 2.21; Si 1.52 3.06 -0.76; H -3.23 1.12 0.78; N -0.11 3.51 0.15; Si -1.48 -3.22 -0.27; N -2.29 -2.50 1.07"}, "cell 3": {"from_its_crystal_eV": 0.86, "film's_bonds_changed": {"broken": {"Si–N": 2, "N–H": 1}, "made": {"Si–N": 2, "Si–H": 1}}, "neighbours_Å": "H 1.73, N 1.86, N 1.98, N 2.36, N 2.42", "guest's_Bader_charge_e": 0.98, "cell's_moment_μB": 2.0, "guest's_Hirshfeld_moment_μB": 1.43, "lowest_empty_level": {"over_the_film's_valence_edge_eV": 1.72, "share_on_the_guest": 0.67}, "atoms_within_3.6_Å_of_the_guest_xyz": "H 1.68 -0.16 0.40; N -1.13 -1.47 0.08; N -0.66 0.57 1.77; N 0.80 -1.24 -1.84; N -0.10 2.40 -0.25; H 0.15 0.62 2.37; Si 2.02 -1.33 -0.61; Si -0.57 -2.26 -1.28; Si -1.10 2.13 1.18; H 0.83 2.76 -0.03; H 1.82 -2.59 0.06; Si -1.99 -2.23 1.32; N 2.04 1.12 -2.30; Si 1.09 -0.10 -3.15; N -2.71 2.10 0.71; Si -1.99 0.05 2.88"}, "cell 4": {"from_its_crystal_eV": -0.09, "film's_bonds_changed": {"broken": {"Si–N": 3, "Si–H": 1}, "made": {"Si–N": 2, "Si–H": 1}}, "neighbours_Å": "N 1.89, N 1.98, N 2.14, Si 2.23", "guest's_Bader_charge_e": 0.32, "cell's_moment_μB": 0, "highest_filled_level": {"over_the_film's_valence_edge_eV": 1.07, "share_on_the_guest": 0.68}, "lowest_empty_level": {"over_the_film's_valence_edge_eV": 3.11, "share_on_the_guest": 0.42}, "atoms_within_3.6_Å_of_the_guest_xyz": "N 0.64 1.78 -0.05; N -0.08 -1.80 0.83; N -0.32 0.67 2.01; Si 1.09 -0.61 -1.84; Si 1.10 1.61 1.56; H 0.76 -2.32 0.67; Si -0.03 -0.96 2.37; H -1.42 1.11 -2.27; N -2.54 -1.17 0.80; N 2.58 0.18 -1.51; Si -1.62 -2.53 0.48; Si 3.05 -0.07 0.07; N 2.61 -1.65 0.69; N 1.26 -2.43 -1.71; H -3.14 -0.90 0.03; N 2.79 1.11 1.34; Si 0.59 3.30 -0.58; N 0.90 -0.15 -3.48"}}}, "+1": {"mean_from_its_crystal_eV": {"r²SCAN": 1.58, "r²SCAN+rVV10": 1.49, "PBEsol": 1.78}, "mean_from_the_free_atom_eV": {"r²SCAN": -3.01, "r²SCAN+rVV10": -3.36, "PBEsol": -3.68, "HSE06": -2.63, "DD-PBE0": -2.64}, "r²SCAN_lowest_sites": {"cell 1": {"from_its_crystal_eV": 1.88, "charge_correction_in_that_eV": 0.25, "film's_bonds_changed": "none", "neighbours_Å": "N 1.99, N 2.02, N 2.11", "guest's_Bader_charge_e": 0.63, "cell's_moment_μB": 1.0, "guest's_Hirshfeld_moment_μB": 0.9, "highest_filled_level": {"over_the_film's_valence_edge_eV": 1.15, "share_on_the_guest": 0.87}, "lowest_empty_level": {"over_the_film's_valence_edge_eV": 3.01, "share_on_the_guest": 0.76}, "atoms_within_3.6_Å_of_the_guest_xyz": "N -1.70 -0.11 1.03; N 1.80 0.56 -0.73; N -0.38 -1.91 -0.81; H 2.36 0.50 0.13; H -1.29 -2.17 -0.45; H -2.32 -0.86 0.72; N -0.95 2.40 1.03; Si -2.33 1.50 0.59; Si -0.51 -1.41 -2.49; N -1.39 0.05 -2.58; Si 2.34 -0.90 -1.74; H 1.28 -1.21 2.56; Si -1.45 -0.47 2.78; Si 1.88 2.23 -1.44; Si 0.81 -3.14 -0.45; N 2.31 -2.38 -0.83; N 1.14 -1.21 -3.05; N -2.78 1.81 -1.07; H -0.22 -2.39 2.66; N -0.43 0.76 3.48; Si -0.37 1.23 -3.36"}, "cell 2": {"from_its_crystal_eV": 1.68, "charge_correction_in_that_eV": 0.25, "film's_bonds_changed": "none", "neighbours_Å": "H 1.86, N 2.02, N 2.03, N 2.04", "guest's_Bader_charge_e": 0.64, "cell's_moment_μB": 1.0, "guest's_Hirshfeld_moment_μB": 0.92, "highest_filled_level": {"over_the_film's_valence_edge_eV": 1.29, "share_on_the_guest": 0.79}, "lowest_empty_level": {"over_the_film's_valence_edge_eV": 2.81, "share_on_the_guest": 0.73}, "atoms_within_3.6_Å_of_the_guest_xyz": "H 0.95 1.03 -1.22; N -1.52 1.14 -0.66; N -0.66 -1.63 -1.01; N 1.08 1.11 1.33; H 1.82 0.45 1.59; H 0.04 -2.35 -0.79; H -1.11 1.89 -1.22; Si -0.09 1.35 2.62; Si -2.24 1.85 0.78; N -0.56 -0.25 3.02; Si -0.52 -1.29 -2.78; Si 1.72 0.90 -2.48; Si -2.28 -2.22 -0.39; Si -2.66 0.36 -1.77; Si -2.11 -0.80 2.37; H 2.64 -1.94 0.09; H 0.40 -2.70 1.91; N -1.11 2.55 1.85; N -2.93 0.47 1.55; Si 1.87 2.63 0.95; N 0.98 -0.52 -3.23; N -2.22 -2.31 1.35"}, "cell 3": {"from_its_crystal_eV": 1.79, "charge_correction_in_that_eV": 0.25, "film's_bonds_changed": "none", "neighbours_Å": "H 1.63, N 1.98, N 2.02, N 2.08", "guest's_Bader_charge_e": 0.63, "cell's_moment_μB": 1.0, "guest's_Hirshfeld_moment_μB": 0.86, "highest_filled_level": {"over_the_film's_valence_edge_eV": 0.71, "share_on_the_guest": 0.8}, "lowest_empty_level": {"over_the_film's_valence_edge_eV": 2.6, "share_on_the_guest": 0.68}, "atoms_within_3.6_Å_of_the_guest_xyz": "H -0.60 -1.43 0.51; N -1.20 1.00 -1.21; N 1.96 -0.47 0.16; N 0.82 1.54 1.14; H -0.53 1.06 -1.98; H -1.15 0.29 2.13; Si -2.08 -1.47 0.02; Si 1.88 0.29 1.78; H 2.27 -1.44 0.17; H 0.26 1.91 1.90; Si 2.65 0.47 -1.19; H -2.58 0.09 1.61; N -2.26 -1.33 -1.67; Si 1.14 2.89 0.04; N -3.03 -0.22 0.75; Si -1.65 2.62 -0.94; H -0.26 -2.77 1.77; N 1.03 -0.42 3.14; N 2.24 2.20 -1.13; Si -2.59 0.26 -2.14; Si -0.71 -0.32 3.37"}, "cell 4": {"from_its_crystal_eV": 0.98, "charge_correction_in_that_eV": 0.23, "film's_bonds_changed": {"broken": {"Si–N": 3, "Si–H": 1}, "made": {"Si–N": 2, "Si–H": 1}}, "neighbours_Å": "N 1.91, N 2.03, N 2.21, N 2.42, Si 2.49", "guest's_Bader_charge_e": 0.74, "cell's_moment_μB": 1.0, "guest's_Hirshfeld_moment_μB": 1.07, "highest_filled_level": {"over_the_film's_valence_edge_eV": -0.3, "share_on_the_guest": 0.27}, "lowest_empty_level": {"over_the_film's_valence_edge_eV": 1.26, "share_on_the_guest": 0.76}, "atoms_within_3.6_Å_of_the_guest_xyz": "N 0.94 1.66 0.00; N 0.28 -1.80 0.89; N 0.02 0.65 2.12; N -2.06 -1.04 0.72; Si 1.45 -0.71 -1.90; H 1.15 -2.26 0.70; H -1.06 1.03 -2.19; Si 0.33 -0.98 2.44; Si 1.43 1.58 1.62; Si -1.26 -2.54 0.49; H -2.78 -0.90 0.00; N 2.85 0.13 -1.44; N 1.57 -2.47 -1.67; Si 0.93 3.21 -0.55; Si 3.41 -0.13 0.13; N 2.94 -1.71 0.71; N -1.46 -2.94 -1.21; N 3.11 1.05 1.37"}}}, "+2": {"mean_from_its_crystal_eV": {"r²SCAN": 3.02, "r²SCAN+rVV10": 2.88, "PBEsol": 3.41}, "mean_from_the_free_atom_eV": {"r²SCAN": -1.57, "r²SCAN+rVV10": -1.97, "PBEsol": -2.05, "HSE06": -1.4, "DD-PBE0": -1.47}, "r²SCAN_lowest_sites": {"cell 1": {"from_its_crystal_eV": 3.36, "charge_correction_in_that_eV": 0.98, "film's_bonds_changed": "none", "neighbours_Å": "N 2.02, N 2.04, N 2.06, N 2.08", "guest's_Bader_charge_e": 1.06, "cell's_moment_μB": 2.0, "guest's_Hirshfeld_moment_μB": 1.55, "lowest_empty_level": {"over_the_film's_valence_edge_eV": 0.76, "share_on_the_guest": 0.75}, "atoms_within_3.6_Å_of_the_guest_xyz": "N -1.92 -0.20 -0.60; N 1.29 -1.05 1.18; N -0.21 1.81 0.98; N 1.01 1.33 -1.23; H 0.61 -1.81 1.29; H 1.84 1.35 -0.61; N 1.61 -1.34 -1.63; Si 0.11 2.71 -0.52; Si -1.71 1.26 1.87; N -1.80 -0.56 2.19; Si 2.45 -1.55 -0.05; Si 1.68 0.21 -2.45; Si -2.47 1.48 -0.79; H -1.07 -2.78 -0.80; Si -2.76 -1.17 0.76; Si -1.99 -1.15 -2.10; Si 1.24 2.12 1.98; N -0.98 -2.46 -1.76; N -1.43 2.75 -1.23; Si 1.51 -0.57 2.92; N 0.78 0.95 3.16; N 2.78 1.81 0.97; Si 0.59 -2.59 -2.37; N -3.06 1.69 0.84"}, "cell 2": {"from_its_crystal_eV": 3.33, "charge_correction_in_that_eV": 0.99, "film's_bonds_changed": "none", "neighbours_Å": "H 1.69, N 2.02, N 2.02, N 2.04", "guest's_Bader_charge_e": 1.04, "cell's_moment_μB": 2.0, "guest's_Hirshfeld_moment_μB": 1.57, "lowest_empty_level": {"over_the_film's_valence_edge_eV": -0.14, "share_on_the_guest": 0.71}, "atoms_within_3.6_Å_of_the_guest_xyz": "H 0.89 0.91 -1.11; N -1.59 1.09 -0.59; N 0.98 1.08 1.40; N -0.74 -1.65 -0.94; H 1.72 0.43 1.68; H -1.20 1.85 -1.15; H -0.05 -2.38 -0.75; Si -0.20 1.32 2.71; Si 1.65 0.84 -2.43; Si -2.35 1.82 0.87; Si -0.63 -1.33 -2.73; N -0.64 -0.31 3.03; H 2.53 -1.96 0.17; Si -2.76 0.31 -1.70; Si -2.39 -2.27 -0.32; Si 1.77 2.61 1.02; N 0.87 -0.55 -3.16; N -1.21 2.50 1.93; N -3.01 0.41 1.59; H 0.33 -2.80 1.94; Si -2.23 -0.86 2.46; N -2.31 -2.35 1.42"}, "cell 3": {"from_its_crystal_eV": 3.0, "charge_correction_in_that_eV": 0.96, "film's_bonds_changed": "none", "neighbours_Å": "H 1.60, H 1.83, N 2.00, N 2.09, N 2.10, N 2.46", "guest's_Bader_charge_e": 1.01, "cell's_moment_μB": 2.0, "guest's_Hirshfeld_moment_μB": 1.46, "lowest_empty_level": {"over_the_film's_valence_edge_eV": 0.58, "share_on_the_guest": 0.69}, "atoms_within_3.6_Å_of_the_guest_xyz": "H -0.33 -0.16 1.56; H 0.39 -1.77 -0.25; N -0.11 0.38 -1.96; N -1.92 -0.83 -0.07; N 1.84 0.94 0.38; N -1.56 1.84 -0.46; Si -1.03 -2.14 -0.78; H 1.63 1.44 1.25; H 0.72 0.12 -2.48; H -2.28 -1.06 0.84; Si -0.48 2.04 -1.82; Si 0.39 -0.92 2.62; Si -2.79 0.56 -0.73; Si 2.96 -0.36 0.90; N -1.31 1.92 2.30; N 2.09 -1.03 2.29; Si 2.26 2.27 -0.78; N -1.09 -1.93 -2.46; N 3.06 -1.08 -0.69; Si -1.46 -0.35 -2.96; Si -1.37 2.91 0.94; N 0.84 3.03 -1.51; H 0.85 -3.34 0.97"}, "cell 4": {"from_its_crystal_eV": 2.39, "charge_correction_in_that_eV": 0.87, "film's_bonds_changed": {"broken": {"Si–N": 3, "Si–H": 1}, "made": {"Si–N": 2, "Si–H": 1}}, "neighbours_Å": "N 1.97, N 2.04, N 2.08, N 2.16", "guest's_Bader_charge_e": 1.07, "cell's_moment_μB": 2.0, "guest's_Hirshfeld_moment_μB": 1.56, "lowest_empty_level": {"over_the_film's_valence_edge_eV": 0.82, "share_on_the_guest": 0.75}, "atoms_within_3.6_Å_of_the_guest_xyz": "N 1.39 1.39 -0.21; N 0.51 0.44 1.92; N -1.60 -1.24 0.47; N 0.75 -1.93 0.61; H -0.44 0.71 -2.27; H -2.37 -1.16 -0.20; Si 0.83 -1.22 2.21; Si 1.94 1.34 1.38; H 1.68 -2.24 0.34; Si -0.74 -2.75 0.25; Si -0.77 1.17 2.92; Si 1.43 2.94 -0.76; Si -2.56 -1.08 2.01; N -2.37 0.58 2.46; N -0.50 -1.58 3.17; Si -0.35 2.07 -2.91"}}}}, "charges_with_no_value": {"+3": "In r²SCAN a hole lies in the film, or in a new bond between its anions, in most or all of the cells."}, "doubts": ["Some of these results are doubtful; see the notes after them."], "notes_on_the_results": {"doubts": ["At charge 0 in cell 2, the film ends 0.31 eV lower in r²SCAN once the guest is taken out again, and that gain isn't counted.", "At charge 0, the cells' sites rank quite differently in PBEsol, HSE06 and DD-PBE0 than in r²SCAN, so the mean there is probably too high, and its levels unsure.", "At charge +2 in cell 4, the guest binds to or undoes a flaw of the cell's own (N with 2 bonds), which may hold some of the charge, and may be rarer in a real film."]}, "run_times": ["the guest's starting places, by geometry alone, 4 runs: 16 to 18 s each on 4 vCPUs (AMD EPYC).", "relaxations with a learned potential, and not DFT, 40 runs (133 atoms): 4 to 32 s each on one shared H100.", "relaxations at each charge, in r²SCAN at the searches' cutoff, in our DFT code, 4 runs (133 atoms): 2,515 to 5,915 s each on 16 vCPUs (Intel Xeon).", "single points in r²SCAN, then r²SCAN+rVV10, then PBEsol, with the search for lower states, in our DFT code, 24 runs (132 to 133 atoms): 40 to 611 s each on 8 vCPUs (AMD EPYC, AMD EPYC 9755, Intel Xeon).", "single points in HSE06, then DD-PBE0, with the search for lower states, in our DFT code, 4 runs (132 atoms): 13 to 18 s each on one H200.", "relaxations of the film with the guest taken out, in r²SCAN at the searches' cutoff, in our DFT code, 8 runs (132 atoms): 170 to 586 s each on 4 vCPUs (AMD EPYC 9755, Intel Xeon).", "single points in HSE06, then DD-PBE0, with the search for lower states, in our DFT code, 18 runs (133 atoms): 24 to 39 s each on one H100.", "single points in HSE06, then DD-PBE0, with the search for lower states, in our DFT code, 2 runs (133 atoms): 632 to 1,179 s each on 16 vCPUs (AMD EPYC, Intel Xeon).", "single points in r²SCAN, with the search for lower states, in our DFT code, 7 runs (132 atoms): 42 to 389 s each on 8 vCPUs (AMD EPYC, AMD EPYC 9755).", "relaxations at each charge, in r²SCAN at the searches' cutoff, in our DFT code, 12 runs (133 atoms): 122 to 3,586 s each on 4 vCPUs (AMD EPYC 9755, Intel Xeon).", "the free atom in r²SCAN, in our DFT code (1 atoms): 366 s on 8 vCPUs (AMD EPYC).", "the free atom in r²SCAN+rVV10, in our DFT code (1 atoms): 402 s on 8 vCPUs (AMD EPYC).", "the free atom in PBEsol, in our DFT code (1 atoms): 344 s on 8 vCPUs (AMD EPYC).", "the free atom in HSE06, in our DFT code (1 atoms): 171 s on 8 vCPUs (AMD EPYC).", "the free atom in DD-PBE0, in our DFT code (1 atoms): 155 s on 8 vCPUs (AMD EPYC).", "the guest's own crystal, relaxed in r²SCAN, in our DFT code (1 atoms): 9 s on 8 vCPUs (AMD EPYC).", "the guest's own crystal, relaxed in r²SCAN+rVV10, in our DFT code (1 atoms): 8 s on 8 vCPUs (AMD EPYC).", "the guest's own crystal, relaxed in PBEsol, in our DFT code (1 atoms): 8 s on 8 vCPUs (AMD EPYC)."]}